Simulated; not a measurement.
{"material": "amorphous As₃₉S₆₁", "family": "infrared chalcogenide glasses", "design": {"base": "S", "second": "As", "second_percent": 39, "third": null, "third_percent": 0, "fourth": null, "fourth_percent": 0}, "nominal_atomic_percent": {"As": 39.0, "S": 61.0}, "method": "One cell of this glass, which learned potentials quenched from the melt and DFT then relaxed. One cell's values scatter about the glass's. The melts were cooled under a load, which was chosen to bring six trial glasses near their measured densities. So fast a quench leaves more disorder than a real glass has, and the composition may really crystallise or unmix. VASP then calculated the cells in r²SCAN+rVV10 at one k-point, without spin. A cell counts as relaxed if no force is over 0.15 eV/Å. A learned potential proposes how the ions follow a strain or a field, and directions in which it slides are pinned. That can leave one cell's modulus a fifth too high. The moduli are Voigt's averages, an upper bound. Neighbours are counted within 0.4 Å of the sum of their covalent radii but not across four-membered rings, and their means are over the atoms. The mean bond length averages each kind of bond's median. The formation energy is from the elements' crystals and molecules, whose runs had their own cutoff and k-meshes, with no correction. The electrons' responses are plain r²SCAN's. The spectrum is of independent electrons on a finer mesh, with the empty bands raised by HSE06's shift. Tauc's line is fitted where α is 100,000 to 400,000 per cm. The index is at 1550 nm, from that spectrum alone. The index leaves out the defects' absorption, below the Tauc gap or under 0.25 eV in r²SCAN. A nearly gapless cell's index can be a fifth from the others'.", "check_against_measurements": {"summary": "Against measurements on chalcogenide films and glasses, this method's mean error, and its root-mean-square error in a change, were: density 3% low and 4% (32 cases, and 1 with no value); Young's modulus 14% low and 20% (32 cases); index 7% high and 11% (18 cases); dielectric constant κ 4% high and 24% (8 cases, and 2 with no value); Tauc gap 22% low and 29% (27 cases). Over amorphous materials of all sorts, they were 1% high and 2% for 50 bond lengths, and 1% high and 13% for 53 coordination numbers. Between like materials the Tauc gap did no better than predicting no change. There were too few cases to judge dielectric constant κ. No formation energy or thermal conductivity was compared.", "properties": {"density": {"bar": "met", "least_change_taken_as_resolved": "10%"}, "Young's modulus": {"bar": "missed, with an error in a change of 20%, against a bar of 13% and 44% for predicting no change", "least_change_taken_as_resolved": "22%"}, "refractive index": {"bar": "missed, with an error in a change of 11%, against a bar of 3.5% and 22% for predicting no change", "least_change_taken_as_resolved": "13%"}, "mean bond length": {"bar": "missed, with an error in a change of 2.7% among films, against a bar of 2% and 22% for predicting no change", "least_change_taken_as_resolved": "4%"}, "mean coordination number": {"bar": "missed, with an error in a change of 13% (15% among films), against a bar of 10% and 69% for predicting no change", "least_change_taken_as_resolved": "17%"}}, "failed": {"Tauc gap, between like materials": "an error in a change of 29%, against a bar of 9% and 24% for predicting no change"}}, "atoms_in_the_cell": {"As": 40, "S": 62}, "density_g_per_cm3": 3.055, "youngs_modulus_gpa": 14.108, "mean_coordination": 2.392, "mean_bond_length_angstrom": 2.278, "formation_energy_ev_per_atom": -0.079, "static_dielectric_constant": 8.059, "refractive_index": 2.398, "tauc_gap_ev": 2.308, "bulk_modulus_gpa": 11.088, "shear_modulus_gpa": 5.477, "electronic_dielectric_constant": 5.644, "hse06_gap_between_levels_at_gamma_ev": 2.425, "failures": [], "structure_from_the_learned_potential": {"cubic_cell_side_angstrom": 13.866, "positions_angstrom": {"As": [[11.443, 4.679, 3.183], [11.292, 7.803, 2.432], [4.276, 10.3, 4.626], [3.728, 9.037, 7.813], [8.393, 5.299, 2.461], [13.112, 9.031, 7.108], [4.47, 6.703, 5.504], [5.324, 2.787, 10.487], [13.48, 5.431, 5.918], [8.634, 10.319, 13.191], [9.235, 2.396, 5.592], [12.93, 2.995, 13.057], [8.398, 7.655, 10.791], [6.178, 12.743, 8.066], [2.586, 3.45, 11.754], [1.826, 6.306, 9.745], [9.95, 2.798, 11.966], [12.707, 12.394, 7.501], [12.882, 13.06, 0.78], [9.938, 6.816, 7.708], [5.435, 4.506, 2.166], [8.453, 12.257, 10.286], [9.667, 1.725, 3.181], [3.297, 9.031, 11.325], [4.007, 13.489, 3.671], [4.255, 0.657, 13.699], [12.408, 1.609, 5.588], [13.549, 4.006, 8.597], [10.215, 10.259, 7.839], [9.923, 12.243, 4.188], [4.425, 12.377, 10.949], [12.847, 10.732, 12.446], [7.784, 9.837, 4.481], [6.903, 7.152, 13.791], [3.487, 6.945, 0.317], [12.486, 1.183, 9.9], [0.159, 9.89, 1.766], [2.115, 6.674, 3.235], [8.053, 3.749, 8.298], [2.713, 2.528, 2.477]], "S": [[10.304, 1.035, 10.599], [6.757, 4.504, 10.022], [8.618, 8.638, 7.798], [8.851, 6.627, 12.761], [4.045, 12.859, 8.774], [3.55, 12.302, 5.494], [8.576, 13.638, 3.01], [2.539, 11.124, 11.124], [3.291, 0.338, 11.663], [4.743, 3.813, 12.446], [4.97, 7.278, 8.706], [11.81, 1.037, 3.398], [0.621, 11.964, 13.45], [2.308, 1.057, 4.116], [11.297, 12.19, 13.234], [6.582, 9.281, 13.105], [13.609, 4.387, 3.921], [6.895, 10.935, 9.266], [10.523, 0.82, 6.593], [10.828, 6.534, 4.349], [1.4, 8.464, 10.206], [6.082, 10.847, 3.36], [6.779, 4.824, 3.98], [7.756, 12.283, 12.464], [8.102, 5.638, 7.034], [12.735, 8.997, 0.121], [0.509, 10.914, 7.245], [13.251, 8.452, 3.368], [12.808, 11.652, 2.558], [1.191, 4.116, 6.897], [13.727, 1.281, 11.802], [8.421, 11.592, 5.812], [11.794, 5.852, 1.298], [6.324, 2.862, 7.067], [11.742, 4.141, 11.495], [10.977, 2.167, 0.043], [2.245, 1.279, 0.612], [4.972, 2.338, 2.491], [11.312, 9.75, 5.904], [11.907, 9.2, 9.014], [2.588, 7.87, 6.283], [3.28, 3.395, 9.594], [0.009, 0.057, 6.315], [9.954, 6.282, 9.922], [7.237, 0.215, 9.61], [1.684, 5.551, 11.909], [9.328, 10.441, 2.912], [2.63, 8.909, 13.493], [13.113, 12.886, 9.712], [7.82, 7.477, 1.985], [4.424, 12.324, 0.626], [7.305, 4.107, 0.872], [4.575, 5.647, 7.51], [13.498, 6.181, 9.234], [7.26, 1.383, 5.927], [3.042, 12.088, 2.107], [5.47, 9.754, 6.49], [3.339, 5.06, 4.439], [1.729, 5.758, 1.214], [9.627, 9.6, 11.239], [11.821, 4.307, 7.136], [3.88, 7.857, 2.397]]}}, "structure_relaxed_by_dft": {"cubic_cell_side_angstrom": 13.94, "positions_angstrom": {"As": [[11.547, 4.693, 3.122], [11.454, 7.864, 2.586], [4.173, 10.587, 4.834], [3.729, 9.046, 7.877], [8.449, 5.433, 2.389], [13.158, 9.05, 6.983], [4.598, 6.707, 5.566], [5.335, 2.87, 10.588], [13.679, 5.334, 5.861], [8.646, 10.209, 13.204], [9.356, 2.444, 5.624], [13.069, 2.954, 13.078], [8.569, 7.633, 10.841], [6.221, 12.88, 8.194], [2.536, 3.348, 11.847], [1.953, 6.338, 10.036], [10.102, 2.928, 11.918], [12.782, 12.456, 7.438], [12.913, 13.097, 0.68], [10.023, 6.814, 7.739], [5.528, 4.551, 2.225], [8.484, 12.301, 10.417], [9.669, 1.735, 3.167], [3.3, 9.073, 11.504], [3.844, 13.668, 3.676], [4.241, 0.569, 13.829], [12.421, 1.564, 5.522], [13.925, 3.95, 8.559], [10.255, 10.276, 7.784], [9.841, 12.285, 4.139], [4.42, 12.486, 11.013], [12.891, 10.71, 12.469], [7.664, 9.906, 4.496], [6.956, 7.044, 13.667], [3.535, 7.229, 0.637], [12.584, 1.161, 9.951], [0.13, 10.024, 1.689], [2.004, 6.613, 3.417], [8.093, 3.76, 8.443], [2.793, 2.652, 2.471]], "S": [[10.402, 1.081, 10.637], [6.725, 4.592, 10.096], [8.675, 8.627, 7.832], [9.065, 6.734, 12.875], [4.069, 13.076, 8.875], [3.587, 12.655, 5.635], [8.482, 13.761, 3.08], [2.575, 11.144, 11.067], [3.244, 0.317, 11.787], [4.688, 3.831, 12.546], [5.192, 7.322, 8.602], [11.776, 1.0, 3.295], [0.593, 11.939, 13.484], [2.228, 1.248, 4.129], [11.337, 12.186, 13.22], [6.605, 9.193, 12.967], [13.703, 4.262, 3.856], [6.926, 11.021, 9.315], [10.582, 0.778, 6.559], [11.035, 6.484, 4.428], [1.341, 8.443, 10.565], [5.953, 10.999, 3.468], [6.953, 4.797, 3.992], [7.792, 12.234, 12.597], [8.16, 5.606, 7.129], [12.77, 9.018, 0.108], [0.488, 10.946, 7.173], [13.461, 8.547, 3.368], [12.77, 11.723, 2.487], [1.338, 3.97, 6.738], [13.782, 1.152, 11.877], [8.437, 11.595, 5.847], [11.929, 5.983, 1.329], [6.41, 2.868, 7.149], [11.999, 4.121, 11.452], [11.046, 2.274, 13.898], [2.285, 1.306, 0.673], [5.043, 2.375, 2.522], [11.325, 9.777, 5.82], [11.979, 9.167, 8.9], [2.67, 7.937, 6.288], [3.233, 3.374, 9.688], [0.005, 0.118, 6.367], [10.166, 6.31, 9.966], [7.302, 0.215, 9.779], [1.461, 5.366, 12.044], [9.169, 10.496, 2.887], [2.671, 9.112, 13.703], [13.135, 12.923, 9.678], [7.52, 7.497, 1.889], [4.29, 12.333, 0.77], [7.389, 4.152, 0.865], [4.563, 5.692, 7.577], [13.867, 6.174, 9.061], [7.398, 1.411, 6.056], [2.833, 12.212, 2.18], [5.413, 10.029, 6.649], [3.543, 5.08, 4.415], [1.757, 5.902, 1.299], [9.713, 9.641, 11.213], [12.087, 4.249, 7.226], [3.529, 8.165, 2.708]]}}, "run_times": ["melt and quench on a learned NEP in LAMMPS, and an anneal on PET-MAD-S 1.6, 6 runs (98 to 102 atoms): 728 to 1,311 s each on 4 vCPUs (AMD EPYC, Intel Xeon).", "r²SCAN+rVV10 relaxation in VASP, 6 runs (98 to 102 atoms): 287 to 1,312 s each on 16 vCPUs (AMD EPYC, Intel Xeon).", "r²SCAN response to a field in VASP, 3 runs (98 to 102 atoms): 884 to 2,146 s each on 16 vCPUs (AMD EPYC, Intel Xeon).", "r²SCAN+rVV10 force constants in VASP, 3 runs (98 to 102 atoms): 436 to 635 s each on 16 vCPUs (AMD EPYC, Intel Xeon).", "r²SCAN+rVV10 elastic constants in VASP, 6 runs (98 to 102 atoms): 823 to 1,125 s each on 16 vCPUs (AMD EPYC).", "HSE06 levels in VASP, 4 runs (98 to 102 atoms): 123 to 200 s each on 16 vCPUs (AMD EPYC, Intel Xeon).", "r²SCAN optical spectrum in VASP, 4 runs (98 to 102 atoms): 434 to 855 s each on 16 vCPUs (AMD EPYC, Intel Xeon).", "r²SCAN response to a field in VASP, with no result: 6,294 s on 16 vCPUs (AMD EPYC)."]}